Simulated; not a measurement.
{"formula": "C18H12O4S4", "space_group": "P-1", "property": "Bader charges", "method": {"name": "r²SCAN+rVV10, with Bader's analysis of the density", "program": "our DFT code", "known_error": "In our tests on over 100 crystals, our DFT code's and VASP's mean charges of an element differed by 0.01 e in the median, and by about 0.3 e at most, in perchlorates, where our DFT code's match a calculation with all the electrons."}, "notes": ["Sites are numbered by element in the order of the structure's list, and are given only where an element's atoms differ by 0.05 e or more.", "A Bader charge is not an oxidation state: in a salt it's usually smaller, and in an alloy it also counts how the atoms share the space.", "Our own script averages the atoms' charges, and gives any maximum of the density on a bond between two like atoms of a non-metal or metalloid to those atoms.", "The remaining notes are on the crystal's structure and ground state.", "In a crystal of molecules, the gap in r²SCAN+rVV10 was typically 35 to 45% narrower than by G₀W₀ in our tests."], "values": {"mean_charges_e": {"C": 0.14, "H": 0.09, "O": -1.19, "S": 0.3}, "charges_of_unlike_sites_e": {"C1": 0.01, "C2": 0.02, "C3": 1.63, "C4": -0.28, "C5": -0.2, "C6": -0.16, "C7": -0.22, "C8": 0.42, "C9": 0.02, "H1": 0.09, "H2": 0.14, "H3": 0.13, "H4": 0.06, "H5": 0.06, "H6": 0.05, "O1": -1.24, "O2": -1.15}, "mean_basin_volumes_Å3": {"C": 9.8, "H": 5.8, "O": 15.4, "S": 24.0}}, "structure": {"cell": {"a": 6.011, "b": 7.167, "c": 10.458, "alpha": 73.2, "beta": 86.38, "gamma": 69.71}, "sites": [["C", "2i", 0.0399, 0.395, 0.1778], ["C", "2i", 0.0604, 0.1825, 0.2089], ["C", "2i", 0.0947, 0.8907, 0.852], ["C", "2i", 0.2128, 0.4248, 0.2395], ["C", "2i", 0.2533, 0.0522, 0.2957], ["C", "2i", 0.3387, 0.8314, 0.3635], ["C", "2i", 0.3976, 0.4935, 0.5339], ["C", "2i", 0.4186, 0.7835, 1.0033], ["C", "2i", 0.4297, 0.3006, 0.6296], ["H", "2i", 0.0949, 0.4796, 0.8898], ["H", "2i", 0.2359, 0.5702, 0.2327], ["H", "2i", 0.2929, 0.2561, 0.6898], ["H", "2i", 0.3193, 0.8814, 0.0648], ["H", "2i", 0.4637, 0.3638, 0.935], ["H", "2i", 0.482, 0.1364, 0.0689], ["O", "2i", 0.0776, 0.0709, 0.8338], ["O", "2i", 0.2595, 0.7305, 0.9353], ["S", "2i", 0.161, 0.7201, 0.4763], ["S", "2i", 0.4019, 0.1951, 0.3363]], "relaxed_in": "r²SCAN+rVV10", "starting_structure": "a measured one from the Crystallography Open Database"}, "ground_state": {"method": "r²SCAN+rVV10", "program": "our DFT code", "energy_above_hull_meV_per_atom": 232, "magnetic_order": "none"}, "run_times": {"this_property": ["Our DFT code, r²SCAN+rVV10 single point with Bader charges (38 atoms, 120 k-points): 16 s on 16 vCPUs (AMD EPYC)."]}}